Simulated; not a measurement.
{"formula": "Cu2InAlTe4", "space_group": "I-42m", "property": "infrared spectrum", "method": {"name": "r²SCAN+rVV10, from the harmonic vibrations at Γ and the Born charges, with the response to a field in r²SCAN", "program": "dft", "known_error": "In our tests of r²SCAN on 200 measured infrared and Raman lines of 41 crystals, half of the frequencies were within 1.6% and nine in ten within 7%, soft ones worst, but no intensity was compared with a measurement."}, "notes": ["By symmetry, the optical modes are 2A1 + 2B1, seen in Raman spectra alone; 4B2 + 6E, seen in both Raman and infrared spectra; and A2, seen in neither.", "Only a few kinds of bond are examined in naming a mode's motion, so it may also stretch others.", "The lines are at their harmonic, transverse frequencies. Stability away from Γ wasn't calculated. Intensities are areas, averaged over directions and for a mole of the formula as it's written. A relative one has the largest as 100, and is null where symmetry forbids the line. Brackets give the direction of the field that is absorbed. Only the main shares of the kinetic energy are given.", "The values leave out spin–orbit coupling.", "The remaining notes are on the crystal's structure and ground state.", "r²SCAN+rVV10 puts Cu's and Ag's filled d levels too high, so such a compound's gap is typically 0.6 to 1.1 eV too narrow, and can close.", "With spin–orbit coupling a gap in r²SCAN+rVV10 is usually too narrow, so it needn't be nearer the real one than the gap without."], "structure": {"cell": {"a": 6.1, "c": 12.197}, "sites": [["Cu", "4d", 0, 0.5, 0.25], ["In", "2a", 0, 0, 0], ["Al", "2b", 0, 0, 0.5], ["Te", "8i", 0.2372, 0.2372, 0.3638]], "relaxed_in": "r²SCAN+rVV10", "starting_structure": "a calculated one from the Alexandria database"}, "values": {"infrared_active_lines": 10, "strongest_line_cm-1": 289, "its_intensity_km_per_mol": 530, "total_intensity_km_per_mol": 1149, "highest_polar_longitudinal_frequency_cm-1": 339, "lines": [{"frequency_cm-1": 50, "symmetry": "E (⊥ c)", "relative_intensity": 1, "raman_active": true, "kinetic_energy": "Te 52%, In 25%, Cu 21%"}, {"frequency_cm-1": 64, "symmetry": "B1", "relative_intensity": null, "raman_active": true, "kinetic_energy": "Cu 59%, Te 41%"}, {"frequency_cm-1": 72, "symmetry": "B2 (∥ c)", "relative_intensity": 0, "raman_active": true, "kinetic_energy": "Te 54%, In 37%"}, {"frequency_cm-1": 80, "symmetry": "E (⊥ c)", "relative_intensity": 0, "raman_active": true, "kinetic_energy": "Te 64%, Cu 25%"}, {"frequency_cm-1": 133, "symmetry": "A2", "relative_intensity": null, "raman_active": false, "kinetic_energy": "Te 100%"}, {"frequency_cm-1": 134, "symmetry": "A1", "relative_intensity": null, "raman_active": true, "kinetic_energy": "Te 100%"}, {"frequency_cm-1": 142, "symmetry": "B2 (∥ c)", "relative_intensity": 4, "raman_active": true, "kinetic_energy": "Cu 82%, Te 16%", "motion": "stretches Cu–Te"}, {"frequency_cm-1": 147, "symmetry": "A1", "relative_intensity": null, "raman_active": true, "kinetic_energy": "Te 100%"}, {"frequency_cm-1": 149, "symmetry": "E (⊥ c)", "relative_intensity": 16, "raman_active": true, "kinetic_energy": "Cu 64%, In 20%, Te 15%", "motion": "stretches Cu–Te"}, {"frequency_cm-1": 169, "symmetry": "E (⊥ c)", "relative_intensity": 35, "raman_active": true, "kinetic_energy": "Te 50%, In 34%, Cu 16%"}, {"frequency_cm-1": 170, "symmetry": "B1", "relative_intensity": null, "raman_active": true, "kinetic_energy": "Te 59%, Cu 41%", "motion": "stretches Cu–Te"}, {"frequency_cm-1": 172, "symmetry": "E (⊥ c)", "relative_intensity": 4, "raman_active": true, "kinetic_energy": "Cu 57%, Te 41%", "motion": "stretches Cu–Te"}, {"frequency_cm-1": 180, "symmetry": "B2 (∥ c)", "relative_intensity": 12, "raman_active": true, "kinetic_energy": "Te 54%, In 46%"}, {"frequency_cm-1": 289, "symmetry": "E (⊥ c)", "relative_intensity": 100, "raman_active": true, "kinetic_energy": "Al 87%", "motion": "stretches Al–Te"}, {"frequency_cm-1": 332, "symmetry": "B2 (∥ c)", "relative_intensity": 43, "raman_active": true, "kinetic_energy": "Al 88%", "motion": "stretches Al–Te"}]}, "ground_state": {"method": "r²SCAN+rVV10", "program": "dft", "energy_above_hull_meV_per_atom": 3, "magnetic_order": "none"}, "notes_on_the_results": {"notes": ["The Born charges, as means over directions and each element's atoms, are 0.78 for Cu, 2.78 for In, 2.36 for Al and −1.68 for Te. A line's dipole needn't follow from the mean Born charges, since their principal values run from −2.45 to −1.06 for Te."]}, "run_times": {"this_property": ["r²SCAN+rVV10 finite-difference Γ-point phonons with their ground state (8 atoms, 200 k-points): 1.9 min on 16 vCPUs (AMD EPYC).", "r²SCAN DFPT permittivity and Born charges with their ground state (8 atoms, 200 k-points, further k-points of its own for the field's response): 61 s on 16 vCPUs (AMD EPYC).", "Together these used 47 vCPU-minutes."]}}